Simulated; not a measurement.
{"material": "amorphous Sb₃₅Te₆₅", "nominal_atomic_percent": {"Sb": 35.0, "Te": 65.0}, "how_its_cells_were_made": "A learned potential (a NEP) cooled 6 melts of about 99 atoms (starting temperature 1200 K) at 2.1 to 6.3 K/ps, under 0.3 GPa, and another, PET-MAD, annealed them. VASP, in r²SCAN+rVV10 without spin, then relaxed each glass's atoms and volume at 0 K. The melts were cooled under a load, which was chosen to bring six trial glasses near their measured densities. So fast a quench leaves more disorder than a real glass has, and the composition may really crystallise or unmix.", "cell": "Number 2 of 6. One cell's values scatter about the glass's.", "atoms_in_the_cell": {"Sb": 34, "Te": 64}, "structure": {"method": "A learned potential's quench, last relaxed in r²SCAN+rVV10 by our DFT code.", "cubic_cell_side_angstrom": 15.122, "positions_angstrom": {"Sb": [[11.68, 9.62, 6.97], [6.2, 6.01, 14.21], [4.26, 2.83, 4.58], [1.49, 3.65, 9.74], [12.63, 14.45, 9.59], [9.5, 7.84, 2.58], [3.05, 11.67, 14.07], [15.0, 9.55, 0.36], [2.55, 7.68, 8.25], [0.47, 0.85, 13.36], [8.13, 12.37, 9.2], [4.28, 0.32, 8.51], [3.55, 13.34, 5.07], [7.06, 10.3, 0.2], [12.71, 3.59, 9.88], [9.62, 12.32, 1.14], [7.95, 4.84, 2.67], [14.75, 5.16, 2.86], [5.51, 9.95, 11.43], [2.68, 11.71, 8.99], [13.27, 12.86, 13.28], [12.55, 12.44, 1.44], [5.55, 5.28, 9.94], [14.97, 6.76, 12.26], [11.18, 9.86, 10.96], [11.67, 6.69, 7.38], [12.06, 12.25, 4.32], [2.94, 10.59, 2.1], [6.66, 13.99, 13.1], [5.44, 2.45, 11.92], [1.0, 0.49, 2.44], [11.69, 1.02, 5.07], [13.34, 3.28, 6.11], [7.85, 0.85, 1.43]], "Te": [[5.56, 11.54, 8.04], [8.02, 3.82, 9.49], [11.35, 1.36, 11.09], [11.06, 4.7, 0.08], [9.58, 10.46, 3.51], [6.15, 14.46, 6.39], [12.85, 7.91, 1.26], [1.81, 8.34, 3.36], [8.96, 7.23, 6.1], [9.28, 14.85, 14.38], [2.77, 6.1, 11.22], [8.09, 4.69, 5.53], [12.28, 5.25, 4.23], [6.86, 1.63, 4.95], [8.0, 11.12, 12.76], [3.86, 0.2, 3.02], [4.9, 0.89, 14.22], [14.44, 5.88, 8.14], [9.56, 12.76, 6.78], [2.72, 1.37, 11.0], [14.21, 10.14, 12.85], [6.01, 9.33, 5.14], [14.95, 13.7, 11.14], [4.98, 12.97, 0.57], [2.52, 9.62, 10.9], [6.93, 7.12, 11.7], [1.72, 5.76, 6.25], [4.35, 5.86, 4.96], [10.9, 12.87, 11.41], [0.9, 13.69, 14.97], [12.65, 0.82, 14.08], [5.46, 11.38, 3.29], [9.89, 2.7, 2.17], [10.89, 3.64, 7.56], [1.49, 2.5, 0.46], [12.9, 0.11, 1.68], [1.18, 12.25, 3.52], [11.03, 6.89, 10.13], [0.8, 2.88, 4.3], [13.73, 3.69, 0.64], [12.27, 7.0, 13.82], [7.68, 3.53, 13.75], [7.24, 0.43, 10.77], [4.2, 3.03, 7.75], [3.32, 6.16, 2.37], [13.67, 10.05, 5.02], [6.63, 7.81, 2.89], [3.63, 4.65, 13.45], [10.17, 0.34, 7.4], [5.5, 3.61, 1.92], [5.39, 7.33, 7.97], [1.32, 7.29, 14.61], [9.44, 4.49, 11.76], [2.15, 10.04, 6.76], [14.51, 1.74, 8.62], [13.28, 10.34, 9.11], [4.29, 12.72, 11.72], [14.91, 3.9, 12.13], [8.89, 9.64, 9.27], [8.77, 13.98, 3.23], [8.85, 8.04, 14.89], [1.91, 14.67, 7.08], [4.72, 9.1, 14.1], [13.81, 14.33, 5.28]]}}, "density": {"method": "The volume that VASP's r²SCAN+rVV10 gave after the learned potential's quench.", "known_error": "It was about 4% under the measured density in 32 chalcogenide glasses and films.", "g_per_cm3": 5.91}, "thermal_conductivity": {"method": "Calculated by the harmonic theory of Allen and Feldman, in r²SCAN+rVV10 without spin, by our plane-wave PAW DFT code. That relaxed the cell's atoms again at its volume, to 0.003 eV/Å, and found its force constants by perturbation theory, at 300 eV and Γ. They were interpolated to 4×4×4 wavevectors. The long-ranged forces of the Born charges are left out in this cell, where the filled and empty levels at that k-point, which may be a defect's, lie within 0.5 eV, and the levels there are smeared by 0.05 eV. A mode's diffusivity sums its couplings to the others by the heat flux, and we gave that sum's delta function a Gaussian's standard deviation of 0.27 meV, which is four spacings of the lower half of the modes. The modes have Bose–Einstein statistics, and the structure is frozen at every temperature. Anharmonicity, the long free paths of sound waves, any electrons' heat and a film's interfaces are left out.", "known_error": "It usually reads low, and it failed its check on changes. For about 35 chalcogenide glasses and films at room temperature, it gave a median of about 0.75 of the measured value, and 0.6 to 1.15 for eight in ten. Most bulk selenides read about 0.7, as did Ge₂Sb₂Te₅, the best-measured film, while one laboratory's films and two Te-rich glasses mostly read high. It followed the changes among bulk Ge–Ga–Se glasses, but among like tellurides it did worse than assuming none. Other temperatures are unchecked, and many such glasses soften or crystallise below 600 K.", "at_300_k_w_per_m_k": 0.153, "along_x_y_and_z_at_300_k_w_per_m_k": [0.133, 0.174, 0.152], "by_temperature_w_per_m_k": {"100 K": 0.143, "150 K": 0.149, "200 K": 0.151, "250 K": 0.152, "300 K": 0.153, "400 K": 0.153, "500 K": 0.154, "600 K": 0.154}}, "notes_on_the_results": {"remarks": ["6 of the 6 melts showed Bragg peaks at first, and ended amorphous only when cooled again, faster."]}, "run_times": ["r²SCAN+rVV10 relaxation, perturbation theory and Allen–Feldman sums in our DFT code (98 atoms): 3,027 s on 16 vCPUs (AMD EPYC)."]}